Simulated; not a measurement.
{"material": "amorphous Si₀.₈Al₀.₂O₁.₉ on monolayer WSe₂", "family": "amorphous insulators on monolayer channels", "design": {"channel": "WSe2", "host": "Si", "guest": "Al", "share": 0.2, "nitrogen": 0}, "what": "one periodic stack of amorphous Si₀.₈Al₀.₂O₁.₉ and monolayer WSe₂, with two interfaces", "formula": "Al10W12H8O99Se24Si40", "method": "A stack is periodic, with one perfect trigonal prismatic sheet of 12 formula units between the two faces of a film of the insulator. The film was melted and quenched alone by the learned potential PET-MAD, with every mass set to 25 u, and four hydrogens on each face, which extra anions balance (two H₂O in an oxide). Restraints kept it within 21 Å, the anions apart, and each hydrogen on an anion near its face. That potential, with D3's dispersion, laid the sheet on the film and set the stack's height. Then r²SCAN+rVV10 relaxed its atoms for up to about eight steps at Γ, and r²SCAN at one other k-point lined up the sheet and the film's middle by the potentials at their atoms. The insulator's edges are medians over 6 cells of the glass alone, which PET-MAD quenched and r²SCAN relaxed. They are from PBE0 with 1/ε∞ of exact exchange, in one snapshot of PET-MAD's zero-point and 300 K vibrations. The sheet is cut from the 2H crystal, as r²SCAN+rVV10 relaxes that. Its edges are the free sheet's in HSE06, each moved as spin–orbit coupling moves r²SCAN's. The code is our DFT code, but for the crystal, the spin–orbit shifts and the glass's ε∞, which are VASP's.", "check_against_measurements": {"summary": "This method failed its check, against 20 barriers for holes by photoemission on MoS₂ and WS₂ of one or more layers. A change of insulator was 1.31 eV off (root mean square), where 0.5 was allowed and predicting no change gives 1.28. The values were 1.0 eV off, and the worst, one each of TiO₂ and ZnO, 2.5 eV. Three changes of channel on silica were 0.95 eV off, against 0.57. Six conduction edges by internal photoemission were from 0.4 eV too low to 1.4 eV too high. These figures are from before hydrogen was tethered to the anions in the melt. The channel's gap, which the barrier for electrons subtracts, is unchecked, as are the density, the permittivity and the bonds.", "properties": {}}, "caveats": ["The barriers rest on the dipoles of the film's faces, which the potential and the assumed amount of hydrogen set, and the standard errors leave that out. The potential feels no long-range field, and nothing keeps a film unpolarised. So a stack's barriers are for the film's middle, between faces whose own can differ by 2 eV. An insulator that is grown on a sheet may meet it quite differently, and its screening of the sheet's gap isn't included.", "A stack has a gap if r²SCAN gives it over 0.3 eV at its one k-point. The others are averaged in, and the mean is unsound if they are the majority.", "By our own rule, a cell is partly crystallised if its cations' strongest Bragg peak is over half a perfect crystal's. Glassy ones have 0.15 to 0.4 of it, and some lie between.", "The hybrid's gaps of these glasses can miss those of real films by about 2 eV either way. Silica's is 9.9 eV against a measured 8.9 (Afanas'ev and Stesmans, 2000).", "The quick quench leaves defects in some films, such as molecules of water, or silicon with under four anions."], "against_photoemission": "This very pair wasn't compared. In the check's SiO₂ on multilayer WSe₂, the insulator's conduction edge over the channel's valence edge is 0.41 eV below one group's measured value. This design may miss by another amount.", "this_stack": {"electron_barrier_ev": 1.636, "hole_barrier_ev": 5.578, "r2scan_gap_at_one_k_point_ev": 2.278}, "mean_of_all_stacks": {"electron_barrier_ev": 1.92, "hole_barrier_ev": 5.294, "percent_with_a_gap": 100.0}, "partly_crystallised": false, "strongest_bragg_peak_of_the_cations": 0.246, "closest_pair_across_without_hydrogen": {"atoms": "Se–O", "angstrom": 2.95}, "hydrogens_on_no_anion": 0, "oxygens_with_two_or_more_hydrogens": 1, "silicons_with_under_four_anions": 0, "quench_ps": 13.8, "structure_from_learned_potential": {"lattice_angstrom": [[11.424, 0.0, 0.0], [-5.712, 9.894, 0.0], [0.0, 0.0, 27.815]], "sites_fractional": [["W", 0.1791, 0.6817, 0.0552], ["Se", 0.8464, 0.3485, 0.9966], ["Se", 0.8462, 0.35, 0.116], ["W", 0.3457, 0.0159, 0.0551], ["Se", 0.0118, 0.6829, 0.9963], ["Se", 0.0131, 0.6834, 0.1151], ["W", 0.1799, 0.1832, 0.0559], ["Se", 0.8454, 0.8504, 0.9959], ["Se", 0.8461, 0.8493, 0.1155], ["W", 0.3465, 0.5152, 0.0565], ["Se", 0.0132, 0.1831, 0.9966], ["Se", 0.0135, 0.1828, 0.1162], ["W", 0.5127, 0.8494, 0.0557], ["Se", 0.1805, 0.5145, 0.9965], ["Se", 0.1797, 0.5169, 0.1159], ["W", 0.5124, 0.3494, 0.0558], ["Se", 0.179, 0.0164, 0.9953], ["Se", 0.1802, 0.016, 0.1148], ["W", 0.679, 0.6824, 0.056], ["Se", 0.3462, 0.3495, 0.996], ["Se", 0.3463, 0.3487, 0.1163], ["W", 0.8469, 0.017, 0.0562], ["Se", 0.5124, 0.682, 0.9965], ["Se", 0.5128, 0.6832, 0.1159], ["W", 0.6795, 0.1831, 0.0563], ["Se", 0.3464, 0.8488, 0.9956], ["Se", 0.3439, 0.8478, 0.1142], ["W", 0.8453, 0.5155, 0.0559], ["Se", 0.5139, 0.1831, 0.9958], ["Se", 0.5111, 0.1819, 0.1153], ["W", 0.0124, 0.8504, 0.0555], ["Se", 0.6795, 0.516, 0.996], ["Se", 0.6791, 0.5158, 0.1157], ["W", 0.0135, 0.3491, 0.0563], ["Se", 0.6811, 0.018, 0.9969], ["Se", 0.6787, 0.0156, 0.1158], ["O", 0.8945, 0.0565, 0.6925], ["Si", 0.3068, 0.2123, 0.5273], ["O", 0.0148, 0.649, 0.5259], ["O", 0.9832, 0.5864, 0.4303], ["O", 0.4842, 0.668, 0.6552], ["O", 0.9954, 0.2453, 0.7626], ["Si", 0.7977, 0.7646, 0.8079], ["O", 0.3769, 0.0457, 0.2859], ["O", 0.9808, 0.9785, 0.4141], ["O", 0.5247, 0.9127, 0.6355], ["O", 0.4149, 0.6131, 0.8217], ["Si", 0.0903, 0.4696, 0.6124], ["O", 0.6478, 0.236, 0.7608], ["O", 0.4274, 0.2553, 0.7352], ["O", 0.6344, 0.4633, 0.4344], ["Al", 0.1466, 0.3842, 0.7702], ["O", 0.5361, 0.265, 0.8283], ["Si", 0.3657, 0.9169, 0.257], ["O", 0.3254, 0.8524, 0.3727], ["O", 0.6528, 0.0248, 0.4684], ["O", 0.8549, 0.3585, 0.8391], ["Al", 0.8564, 0.1221, 0.4771], ["Si", 0.5615, 0.5204, 0.2986], ["Si", 0.62, 0.1154, 0.5052], ["O", 0.3276, 0.0846, 0.5296], ["O", 0.102, 0.9002, 0.4861], ["O", 0.5293, 0.8402, 0.7245], ["O", 0.7056, 0.355, 0.5808], ["O", 0.6841, 0.3686, 0.6757], ["Si", 0.432, 0.4911, 0.5234], ["Al", 0.9581, 0.8981, 0.4682], ["O", 0.9718, 0.8809, 0.6631], ["O", 0.1183, 0.9294, 0.3056], ["O", 0.6875, 0.4993, 0.2855], ["O", 0.714, 0.9314, 0.5754], ["Si", 0.3324, 0.3556, 0.3051], ["O", 0.5316, 0.5139, 0.7481], ["Si", 0.0193, 0.0235, 0.6905], ["O", 0.1769, 0.6128, 0.5842], ["O", 0.9074, 0.7417, 0.7727], ["Si", 0.9201, 0.6051, 0.4806], ["O", 0.9485, 0.6838, 0.2718], ["O", 0.3517, 0.9756, 0.4528], ["O", 0.004, 0.6122, 0.8181], ["Si", 0.0746, 0.8292, 0.2592], ["Si", 0.866, 0.963, 0.5638], ["O", 0.9492, 0.3897, 0.5851], ["O", 0.8224, 0.0813, 0.4107], ["O", 0.0191, 0.1769, 0.3506], ["O", 0.2709, 0.3496, 0.7578], ["Si", 0.3071, 0.9218, 0.8173], ["O", 0.5527, 0.8924, 0.8166], ["O", 0.4124, 0.5297, 0.5773], ["O", 0.0737, 0.0191, 0.7427], ["O", 0.8168, 0.9259, 0.3399], ["O", 0.0746, 0.5095, 0.6669], ["O", 0.4624, 0.4185, 0.3422], ["Si", 0.2558, 0.9456, 0.4992], ["O", 0.4208, 0.8359, 0.2894], ["Si", 0.4605, 0.7875, 0.6726], ["Si", 0.9558, 0.7831, 0.6181], ["Si", 0.1417, 0.7237, 0.5627], ["O", 0.8701, 0.6256, 0.6276], ["Si", 0.9165, 0.0364, 0.3768], ["O", 0.9048, 0.1111, 0.8935], ["O", 0.832, 0.2583, 0.703], ["O", 0.3951, 0.9544, 0.8669], ["Si", 0.1762, 0.3175, 0.4674], ["Si", 0.6294, 0.0024, 0.5951], ["O", 0.0459, 0.5308, 0.9014], ["O", 0.6858, 0.7873, 0.7754], ["O", 0.7829, 0.2086, 0.5227], ["Si", 0.0013, 0.4852, 0.8461], ["Si", 0.6311, 0.8975, 0.7687], ["Si", 0.1105, 0.335, 0.3643], ["O", 0.1341, 0.1497, 0.66], ["O", 0.2598, 0.1945, 0.2991], ["O", 0.5846, 0.2197, 0.4784], ["O", 0.2907, 0.4532, 0.4953], ["O", 0.2658, 0.831, 0.5301], ["O", 0.0342, 0.8932, 0.2143], ["O", 0.8961, 0.8422, 0.5749], ["Si", 0.6893, 0.3649, 0.4543], ["O", 0.5664, 0.8626, 0.3701], ["O", 0.7486, 0.05, 0.7631], ["O", 0.2772, 0.7757, 0.8004], ["O", 0.8495, 0.4224, 0.2537], ["Al", 0.2828, 0.6313, 0.804], ["O", 0.5516, 0.869, 0.9081], ["Si", 0.8711, 0.1548, 0.7288], ["O", 0.0798, 0.69, 0.7271], ["O", 0.4577, 0.9699, 0.209], ["Si", 0.2641, 0.0624, 0.3164], ["O", 0.104, 0.8075, 0.6008], ["Si", 0.5412, 0.9624, 0.8659], ["O", 0.8456, 0.48, 0.7473], ["O", 0.8424, 0.7009, 0.4702], ["O", 0.6108, 0.6752, 0.3078], ["Si", 0.6695, 0.6147, 0.4519], ["O", 0.6105, 0.5362, 0.6205], ["O", 0.3047, 0.0731, 0.3726], ["Al", 0.5466, 0.6021, 0.799], ["O", 0.1303, 0.4714, 0.8247], ["Si", 0.3828, 0.0021, 0.3965], ["O", 0.9749, 0.1088, 0.5854], ["O", 0.2016, 0.3525, 0.4106], ["O", 0.2071, 0.8193, 0.2425], ["O", 0.1724, 0.9288, 0.8259], ["Si", 0.1686, 0.629, 0.7036], ["O", 0.5695, 0.6044, 0.4951], ["O", 0.6885, 0.6314, 0.8345], ["Al", 0.6852, 0.2536, 0.8316], ["O", 0.5438, 0.0837, 0.3877], ["O", 0.1447, 0.3639, 0.615], ["O", 0.3845, 0.4099, 0.6694], ["O", 0.2158, 0.3953, 0.3183], ["O", 0.5441, 0.0257, 0.5514], ["O", 0.9094, 0.9051, 0.8304], ["Si", 0.4102, 0.7944, 0.3456], ["Si", 0.956, 0.6269, 0.7651], ["O", 0.4462, 0.3554, 0.5222], ["Si", 0.8417, 0.5319, 0.2889], ["Si", 0.7541, 0.3384, 0.7184], ["O", 0.781, 0.3421, 0.4138], ["O", 0.3466, 0.6375, 0.3558], ["Si", 0.794, 0.2847, 0.5783], ["O", 0.3028, 0.7445, 0.6782], ["O", 0.2096, 0.1982, 0.4819], ["Al", 0.0482, 0.9323, 0.7944], ["Al", 0.669, 0.7818, 0.3559], ["O", 0.3989, 0.0364, 0.7771], ["Al", 0.7167, 0.4719, 0.6254], ["O", 0.215, 0.5552, 0.7443], ["Si", 0.4873, 0.1996, 0.7751], ["O", 0.6587, 0.1171, 0.867], ["Al", 0.6442, 0.018, 0.4043], ["Si", 0.1222, 0.2131, 0.61], ["O", 0.8784, 0.9802, 0.503], ["O", 0.4307, 0.4472, 0.2602], ["Si", 0.4737, 0.5326, 0.6312], ["O", 0.2379, 0.2205, 0.5761], ["O", 0.7951, 0.46, 0.4949], ["O", 0.0184, 0.2619, 0.4781], ["O", 0.8814, 0.5202, 0.3437], ["O", 0.7382, 0.1526, 0.613], ["Si", 0.4016, 0.383, 0.7263], ["O", 0.0218, 0.4093, 0.373], ["Si", 0.9215, 0.464, 0.3899], ["O", 0.6753, 0.7109, 0.4101], ["H", 0.5514, 0.0358, 0.2135], ["H", 0.9384, 0.4401, 0.245], ["H", 0.9553, 0.9016, 0.219], ["H", 0.3077, 0.5662, 0.3318], ["H", 0.522, 0.7786, 0.8968], ["H", 0.903, 0.0436, 0.872], ["H", 0.0165, 0.5885, 0.9156], ["H", 0.8333, 0.1264, 0.8823]]}, "structure_after_r2scan": {"lattice_angstrom": [[11.424, 0.0, 0.0], [-5.712, 9.894, 0.0], [0.0, 0.0, 27.815]], "sites_fractional": [["W", 0.198, 0.6788, 0.0587], ["Se", 0.8656, 0.3466, 0.9995], ["Se", 0.8662, 0.3478, 0.1197], ["W", 0.3647, 0.0128, 0.0586], ["Se", 0.031, 0.6809, 0.9997], ["Se", 0.0325, 0.6809, 0.1192], ["W", 0.1994, 0.1806, 0.0592], ["Se", 0.8655, 0.8482, 0.9993], ["Se", 0.8649, 0.8469, 0.1189], ["W", 0.3655, 0.5136, 0.0594], ["Se", 0.0326, 0.1808, 0.9992], ["Se", 0.0333, 0.1806, 0.1197], ["W", 0.5328, 0.8478, 0.0589], ["Se", 0.1991, 0.5123, 0.999], ["Se", 0.1992, 0.514, 0.1194], ["W", 0.5321, 0.3476, 0.0592], ["Se", 0.1988, 0.0142, 0.9987], ["Se", 0.2003, 0.0142, 0.1191], ["W", 0.6987, 0.68, 0.0591], ["Se", 0.3657, 0.3473, 0.9991], ["Se", 0.3656, 0.3473, 0.1194], ["W", 0.8661, 0.0151, 0.0595], ["Se", 0.5321, 0.6802, 0.9992], ["Se", 0.5323, 0.681, 0.1192], ["W", 0.6995, 0.1807, 0.0598], ["Se", 0.3648, 0.846, 0.9988], ["Se", 0.3637, 0.8445, 0.118], ["W", 0.8647, 0.5135, 0.0594], ["Se", 0.533, 0.1806, 0.9992], ["Se", 0.5311, 0.1799, 0.1188], ["W", 0.0327, 0.8484, 0.0593], ["Se", 0.6987, 0.5135, 0.9991], ["Se", 0.6985, 0.5139, 0.1195], ["W", 0.0329, 0.347, 0.0595], ["Se", 0.7011, 0.0163, 0.9997], ["Se", 0.6986, 0.0134, 0.1197], ["O", 0.8872, 0.0558, 0.6906], ["Si", 0.3022, 0.2115, 0.5273], ["O", 0.009, 0.6487, 0.5256], ["O", 0.979, 0.5849, 0.4301], ["O", 0.4787, 0.6667, 0.6547], ["O", 0.9889, 0.2476, 0.7596], ["Si", 0.7924, 0.7625, 0.8065], ["O", 0.3735, 0.0467, 0.2887], ["O", 0.9789, 0.98, 0.4133], ["O", 0.5214, 0.9109, 0.6346], ["O", 0.4078, 0.6083, 0.8193], ["Si", 0.084, 0.4684, 0.612], ["O", 0.6441, 0.2393, 0.7606], ["O", 0.4204, 0.2528, 0.7341], ["O", 0.6315, 0.4634, 0.4333], ["Al", 0.1403, 0.383, 0.7702], ["O", 0.5294, 0.2676, 0.8273], ["Si", 0.3639, 0.9201, 0.2582], ["O", 0.3235, 0.8517, 0.3738], ["O", 0.653, 0.028, 0.4671], ["O", 0.8484, 0.3664, 0.8406], ["Al", 0.853, 0.1211, 0.4755], ["Si", 0.5604, 0.5198, 0.2974], ["Si", 0.6165, 0.1157, 0.504], ["O", 0.322, 0.0831, 0.5299], ["O", 0.0992, 0.8994, 0.4848], ["O", 0.5222, 0.8377, 0.7245], ["O", 0.6999, 0.3556, 0.5807], ["O", 0.6782, 0.3712, 0.6758], ["Si", 0.4283, 0.4903, 0.5226], ["Al", 0.9557, 0.8982, 0.4669], ["O", 0.9659, 0.8808, 0.6624], ["O", 0.1137, 0.9303, 0.3081], ["O", 0.6857, 0.4989, 0.2833], ["O", 0.7104, 0.9312, 0.574], ["Si", 0.3313, 0.3569, 0.3058], ["O", 0.526, 0.5119, 0.7465], ["Si", 0.012, 0.0229, 0.6901], ["O", 0.1707, 0.611, 0.5834], ["O", 0.9021, 0.7402, 0.771], ["Si", 0.9154, 0.6045, 0.4801], ["O", 0.9426, 0.6885, 0.2735], ["O", 0.3525, 0.9756, 0.4538], ["O", 0.0022, 0.6152, 0.8172], ["Si", 0.0706, 0.8329, 0.2605], ["Si", 0.8623, 0.9625, 0.5625], ["O", 0.9429, 0.3888, 0.5848], ["O", 0.8204, 0.0816, 0.4094], ["O", 0.0155, 0.1772, 0.3493], ["O", 0.264, 0.3481, 0.7562], ["Si", 0.3049, 0.9214, 0.816], ["O", 0.5509, 0.8898, 0.8174], ["O", 0.4076, 0.5289, 0.5764], ["O", 0.0646, 0.0184, 0.7425], ["O", 0.8147, 0.925, 0.339], ["O", 0.0686, 0.5088, 0.6663], ["O", 0.4633, 0.4208, 0.3422], ["Si", 0.2525, 0.9448, 0.4989], ["O", 0.4142, 0.8331, 0.2897], ["Si", 0.4556, 0.7866, 0.6723], ["Si", 0.9511, 0.7831, 0.6176], ["Si", 0.136, 0.7228, 0.5624], ["O", 0.8656, 0.6256, 0.6269], ["Si", 0.9143, 0.0365, 0.3754], ["O", 0.93, 0.1502, 0.8791], ["O", 0.8213, 0.2545, 0.7009], ["O", 0.3914, 0.9518, 0.8657], ["Si", 0.1715, 0.3158, 0.4671], ["Si", 0.6242, 0.0006, 0.5939], ["O", 0.0512, 0.5383, 0.9007], ["O", 0.6815, 0.7859, 0.7738], ["O", 0.778, 0.2102, 0.5223], ["Si", 0.9979, 0.4888, 0.8466], ["Si", 0.6257, 0.8956, 0.7686], ["Si", 0.107, 0.3345, 0.3636], ["O", 0.1279, 0.149, 0.6597], ["O", 0.2571, 0.1957, 0.3016], ["O", 0.5799, 0.22, 0.4778], ["O", 0.287, 0.4521, 0.4944], ["O", 0.2608, 0.8292, 0.5299], ["O", 0.0349, 0.9015, 0.2164], ["O", 0.8917, 0.8413, 0.5739], ["Si", 0.6856, 0.3647, 0.4537], ["O", 0.5649, 0.8641, 0.369], ["O", 0.7422, 0.048, 0.7617], ["O", 0.2755, 0.7763, 0.798], ["O", 0.8672, 0.4287, 0.2577], ["Al", 0.2774, 0.6305, 0.8034], ["O", 0.5585, 0.8836, 0.9101], ["Si", 0.863, 0.1536, 0.7272], ["O", 0.0762, 0.6914, 0.7257], ["O", 0.4702, 0.979, 0.2147], ["Si", 0.2596, 0.0622, 0.3185], ["O", 0.0996, 0.8079, 0.6003], ["Si", 0.5398, 0.9645, 0.8657], ["O", 0.8455, 0.4793, 0.7462], ["O", 0.8387, 0.7009, 0.4693], ["O", 0.6092, 0.6745, 0.3069], ["Si", 0.6659, 0.6146, 0.4508], ["O", 0.6066, 0.5379, 0.6196], ["O", 0.2999, 0.0721, 0.3749], ["Al", 0.5408, 0.5987, 0.798], ["O", 0.1235, 0.4713, 0.8236], ["Si", 0.3804, 0.0016, 0.3971], ["O", 0.9712, 0.1081, 0.5841], ["O", 0.1961, 0.348, 0.4102], ["O", 0.2041, 0.8244, 0.2447], ["O", 0.1696, 0.9281, 0.8234], ["Si", 0.1639, 0.6284, 0.7031], ["O", 0.566, 0.6034, 0.4944], ["O", 0.6835, 0.6281, 0.8326], ["Al", 0.6798, 0.2589, 0.8322], ["O", 0.541, 0.0843, 0.3876], ["O", 0.1388, 0.363, 0.6142], ["O", 0.3792, 0.4079, 0.668], ["O", 0.2155, 0.3977, 0.319], ["O", 0.5396, 0.0232, 0.5497], ["O", 0.9037, 0.9017, 0.8297], ["Si", 0.4073, 0.7941, 0.3455], ["Si", 0.9531, 0.6272, 0.7642], ["O", 0.4418, 0.3542, 0.5217], ["Si", 0.8413, 0.5335, 0.2883], ["Si", 0.7487, 0.3386, 0.7177], ["O", 0.7782, 0.3406, 0.414], ["O", 0.3482, 0.6379, 0.3566], ["Si", 0.7875, 0.2844, 0.5777], ["O", 0.2975, 0.7429, 0.6768], ["O", 0.2039, 0.1963, 0.4822], ["Al", 0.0428, 0.931, 0.7939], ["Al", 0.666, 0.7818, 0.3545], ["O", 0.398, 0.037, 0.7762], ["Al", 0.7117, 0.4726, 0.6251], ["O", 0.209, 0.5539, 0.7435], ["Si", 0.4828, 0.2001, 0.7744], ["O", 0.6546, 0.1198, 0.8648], ["Al", 0.6427, 0.0194, 0.4028], ["Si", 0.1174, 0.2124, 0.6095], ["O", 0.8755, 0.9796, 0.5018], ["O", 0.4274, 0.4452, 0.2603], ["Si", 0.4688, 0.5321, 0.6305], ["O", 0.235, 0.2212, 0.5764], ["O", 0.79, 0.4599, 0.4946], ["O", 0.0139, 0.2615, 0.478], ["O", 0.8739, 0.5173, 0.3438], ["O", 0.7314, 0.1512, 0.6118], ["Si", 0.3952, 0.3809, 0.7252], ["O", 0.0191, 0.4093, 0.3732], ["Si", 0.9174, 0.463, 0.3894], ["O", 0.6718, 0.7114, 0.4092], ["H", 0.4751, 0.0526, 0.1959], ["H", 0.8444, 0.4117, 0.2242], ["H", 0.9469, 0.8927, 0.2145], ["H", 0.3041, 0.5669, 0.3328], ["H", 0.5169, 0.7872, 0.9063], ["H", 0.9121, 0.0635, 0.8671], ["H", 0.0167, 0.5866, 0.9187], ["H", 0.845, 0.1486, 0.8754]]}, "definitions": "The barrier for holes is the channel's valence edge less the insulator's, and that for electrons is the insulator's conduction edge less the channel's. By our own rule, the glass's valence edge passes over one filled level for every 20 anions, which in oxides usually puts it 0.2 to 0.7 eV under the highest, and with nitrogen can put it further. Its conduction edge passes over up to as many empty levels that are spread over fewer than ten atoms.", "run_times": ["r²SCAN and HSE06 on the channel in our DFT code, 2 runs (3 to 12 atoms): 24 to 45 s each on 16 vCPUs (AMD EPYC, Intel Xeon).", "melt, quench and vibrations of the glass with PET-MAD, 6 runs (116 atoms): 2,184 to 2,346 s each on 4 vCPUs (AMD EPYC).", "r²SCAN relaxation of the glass in our DFT code, 6 runs (116 atoms): 107 to 225 s each on 16 vCPUs (AMD EPYC, Intel Xeon).", "levels of the glass in our DFT code, once with HSE06 and twice with dielectric-dependent PBE0, 6 runs (116 atoms): 189 to 423 s each on 16 vCPUs (AMD EPYC).", "melt and quench of the film with PET-MAD, 16 runs (157 atoms): 2,177 to 3,056 s each on 4 vCPUs (AMD EPYC).", "relaxation of the sheet on the film with PET-MAD and D3, 16 runs (193 atoms): 423 to 910 s each on 4 vCPUs (AMD EPYC).", "r²SCAN+rVV10 relaxation of the stack in our DFT code, 16 runs (193 atoms): 66 to 148 s each on 16 vCPUs (AMD EPYC, Intel Xeon)."]}